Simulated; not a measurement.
{"film": "amorphous Ga₂O₃", "defect": "one added H", "method": "Plane-wave PAW DFT in VASP 6.6.1, with the potentials In_d, Ga_d_GW, Zn, O and H, at 450 eV, in a periodic amorphous cell of about 72 metal atoms, made self-consistent at the one k-point (¼, ¼, ¼). Each run begins with a rough one in PBEsol, which in a charged cell gives a BRMIX warning, as it starts from neutral atoms. Every run is a single point at a structure that r²SCAN relaxed in our DFT code, in a cell that a learned potential had quenched. A defect's structure is a minimum from a search about one site. It needn't be the lowest there, nor its charge the stable one. The cell has one defect for about 100 O, and a uniform background cancels any charge. Its O are matched to the perfect film's by the least movement, which also names any vacant site, and a distance from the defect is from the nearest of that site and its H. r²SCAN and LAK are meta-GGAs, and HSE06 is a screened hybrid. A quadrupole coupling, as NMR sees it, is C_Q = eQV_zz/h, where V_zz is the largest principal value in size of the electric field gradient at the nucleus, with the atoms at rest and no spin. η is that tensor's asymmetry, from 0 to 1, and near 1 the sign of C_Q means little. Q is 2.85783 for ²H, −25.58 for ¹⁷O, 772 for ¹¹⁵In, 107 for ⁷¹Ga and 122 for ⁶⁷Zn, in mb (Pyykkö, Mol. Phys. 116, 1328, 2018), the last good to 8%. The cores are frozen, so their polarisation is left out. The atoms described are any H, any hydroxyl's O, the nearest metal to any H on metal and, where electrons are trapped, the nearby metal or pair of metals whose spheres gain most s electrons in r²SCAN. Beside an H, those must also match the metals that hold the electrons in our DFT code. If that leaves no O or no metal, the most changed one is added, which is that within 4 Å whose 1s level the defect moves most, up or down. In, Ga and Zn count as bonded to O within 2.65, 2.35 and 2.5 Å, and to H within 2.45, 2.2 and 2.25, and H to O within 1.3.", "film's_making": "The film is modelled by 8 cubic, periodic and stoichiometric cells of 180 atoms, with no surface and no hydrogen of their own. A learned potential cooled each from a melt, at 10 K/ps from 1,900 to 700 K, at no pressure. r²SCAN relaxed the cells to zero pressure, though a cube keeps a shear stress of about 1 GPa, and aged them: it put a vacancy (neutral, and +2) or a proton at each O, or a hydride beside each metal atom, relaxed, undid that and relaxed again, and kept any form that was over 0.04 eV lower with no O–O or metal–metal bond. A wider search can still find lower ones. A sputtered or ALD film isn't made so, and its structure may differ.", "known_errors": "Against PySCF's r²SCAN with all electrons in 11 small molecules, the gradients at In, Ga and Zn were on average 10 to 12% too small with the usual potentials, and 2 to 4% with semicore ones, which free the next s and p shells. With either they were about 4% too small at O, and 3% too large at H. In four cells of amorphous InGaZnO₄, semicore potentials raised In's by 10%, Ga's by 9% and Zn's by 4%. No value here is corrected for that. In five defects' cells with the usual potentials, a cutoff of 600 eV or four k-points moved an element's in r²SCAN by under 1% on average. No larger cell was tried, and no second code has repeated a film.", "lab_check": "Against seven measured couplings of Zn, Ga and O in crystalline oxides and hydroxides, r²SCAN's median miss was 20%, which misses our bar of 15%, LAK's 20% and HSE06's 18%. r²SCAN's were 20 to 26% too small at three Ga, 43% at the one Zn, and up to 17% too large at three O. With semicore potentials, which we tried afterwards, its median miss was 18%. We found none at In or H, or in a film.", "series": "Quadrupole couplings: added H atoms in amorphous Ga₂O₃", "cell": {"name": "cell 8, site 129", "atoms_with_no_defect": "Ga72 O108", "side_Å": 12.96, "film's_density_g/cm³": 5.26}, "charge": "−1", "hydrogen_is": "H on metal", "atoms_within_4_Å_of_the_defect_or_described_below,_by_their_numbers_in_this_cell,_xyz_in_Å": "H 180: 0.00 0.00 0.00; Ga 69: 0.62 0.78 -1.25; Ga 2: -2.01 -0.96 0.66; O 167: -1.86 0.71 1.53; O 104: 2.44 0.31 -0.87; O 161: -0.16 -0.31 -2.61; O 72: -1.03 -2.47 0.08; O 76: 0.26 2.61 -0.67; O 90: -2.46 -0.25 -1.11; Ga 53: -0.05 -2.66 -1.48; Ga 52: -0.57 0.40 3.00; Ga 60: 0.25 3.02 1.09; O 126: 1.74 -2.54 -1.08; O 93: 0.36 2.06 2.64; O 132: -1.34 -1.35 2.93; Ga 29: -2.02 -1.05 -2.68; O 152: 1.39 1.87 -2.82; Ga 41: -2.80 2.25 1.02; O 109: 1.22 -0.05 3.55; Ga 32: 3.09 -1.35 -1.67; O 80: -2.47 2.74 -0.78; Ga 3: 3.83 0.82 0.19; Ga 57: -3.43 1.31 -1.46", "about_this_form": ["This form came from a search for H on metal, which usually isn't the lowest at this charge: in r²SCAN a hydroxyl beside a metal–metal bond is often lower."], "nuclei": [{"nucleus": "²H of atom 180", "is": "an H on metal", "neighbours_(and_how_many_O_each_metal_has)": "Ga at 1.60 Å (4 O); nearest O at 2.52 and 2.60 Å", "C_Q_MHz": {"r²SCAN": 0.071, "LAK": 0.075, "HSE06": 0.073}, "η": {"r²SCAN": 0.09, "LAK": 0.09, "HSE06": 0.09}}, {"nucleus": "¹⁷O of atom 72", "is": "the most changed O within 4 Å", "neighbours_(and_how_many_O_each_metal_has)": "Ga at 1.85 Å (4 O), Ga at 1.89 Å (4 O), Ga at 2.07 Å (5 O)", "from_the_defect_Å": 2.68, "in_the_perfect_film": "Ga at 1.77 Å (4 O), Ga at 1.79 Å (4 O)", "moved_from_there_Å": 0.63, "in_the_perfect_film_in_r²SCAN": {"C_Q_MHz": -5.69, "η": 0.22}, "C_Q_MHz": {"r²SCAN": 5.71, "LAK": 5.32, "HSE06": 5.96}, "η": {"r²SCAN": 0.35, "LAK": 0.36, "HSE06": 0.36}}, {"nucleus": "⁷¹Ga of atom 69", "is": "the nearest metal to an H on metal", "neighbours": "O at 1.90, 1.92, 1.95 and 2.07 Å; H at 1.60 Å; nearest metal Ga at 2.95 Å", "from_the_defect_Å": 1.6, "in_the_perfect_film": "O at 1.82, 1.84, 1.85 and 1.89 Å; nearest metal Ga at 2.94 Å", "moved_from_there_Å": 0.39, "in_the_perfect_film_in_r²SCAN": {"C_Q_MHz": 18.5, "η": 0.42}, "C_Q_MHz": {"r²SCAN": -19.5, "LAK": -19.3, "HSE06": -20.0}, "η": {"r²SCAN": 0.64, "LAK": 0.65, "HSE06": 0.65}}], "other_atoms_within_4_Å": {"columns": "the atom (and its neighbours), its distance from the defect in Å, C_Q in MHz in the perfect film in r²SCAN, the same here in r²SCAN, LAK and HSE06, and η here in r²SCAN", "rows": ["Ga 2 (4 O) 2.32 20.1 -18.1 -18.5 -18.8 0.87", "O 167 (Ga3) 2.52 5.66 6.21 5.87 6.41 0.28", "O 104 (Ga3) 2.60 5.26 5.33 4.99 5.52 0.68", "O 161 (Ga3) 2.63 -4.81 -3.41 -3.23 -3.56 0.87", "O 76 (Ga3) 2.71 6.20 4.79 4.57 4.92 0.27", "O 90 (Ga3) 2.71 6.07 6.70 6.33 6.86 0.28", "Ga 53 (4 O) 3.05 22.0 20.8 21.0 21.4 0.87", "Ga 52 (5 O) 3.08 -18.1 18.4 18.5 18.8 0.65", "Ga 60 (4 O) 3.22 -13.7 -18.0 -18.0 -18.9 0.51", "O 126 (Ga3) 3.26 6.38 6.15 5.72 6.36 0.10", "O 93 (Ga3) 3.37 4.25 4.18 3.89 4.35 0.87", "O 132 (Ga3) 3.49 3.24 2.30 2.21 2.38 0.32", "Ga 29 (5 O) 3.52 -26.4 -24.9 -25.1 -25.7 0.58", "O 152 (Ga3) 3.66 4.85 4.86 4.61 5.01 0.71", "Ga 41 (5 O) 3.74 -15.3 -15.7 -15.8 -16.1 0.67", "O 109 (Ga3) 3.75 5.16 5.11 4.66 5.33 0.31", "Ga 32 (5 O) 3.76 -7.5 9.1 9.0 9.4 0.89", "O 80 (Ga3) 3.77 5.70 5.69 5.29 5.90 0.41", "Ga 3 (5 O) 3.93 -19.4 -24.6 -24.8 -25.6 0.85", "Ga 57 (4 O) 3.95 -21.7 -19.7 -19.9 -20.7 0.83"]}, "run_times": ["r²SCAN ground state, with core levels and field gradients, in VASP, 2 runs (180 to 181 atoms): 430 to 736 s each on 16 vCPUs (AMD EPYC).", "LAK ground state, with core levels and field gradients, in VASP (181 atoms): 688 s on 16 vCPUs (AMD EPYC).", "HSE06 ground state, with core levels and field gradients, in VASP (181 atoms): 4,776 s on 16 vCPUs (AMD EPYC)."]}